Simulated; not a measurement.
{"formula": "Sr3ScSn2O9", "space_group": "P-3m1", "property": "band gap", "method": {"name": "HSE06, without phonons or spin–orbit coupling", "program": "dft", "known_error": "In our tests HSE06 and r²SCAN disagreed on which magnets are half-metals, as on Co₂MnSi and Co₂FeSi, and we have no test of one spin's gap against measurement."}, "notes": ["HSE06 exaggerates a metal's splitting of the spins, and can make a half-metal of one that really has no such gap, or no moments.", "The calculation keeps the crystal's symmetry, so it could miss a gap that needs orbitals or charges to order, or atoms to pair.", "The remaining notes are on the crystal's structure and ground state.", "r²SCAN can give a metal moments that are too large, or that the real one lacks, and can choose the wrong order."], "caution": "The crystal's structure or ground state is in some doubt; see the notes after the results.", "values": {"band_gap_eV": 0.0, "gap_of_one_spin_eV": 5.13, "sizes_of_the_largest_moments_within_atomic_spheres_μB": {"O": 0.14}}, "structure": {"cell": {"a": 5.767, "c": 7.064}, "sites": [["Sr", "1a", 0, 0, 0], ["Sr", "2d", "1/3", "2/3", 0.3392], ["Sc", "1b", 0, 0, 0.5], ["Sn", "2d", "1/3", "2/3", 0.8332], ["O", "3e", 0.5, 0, 0], ["O", "6i", 0.1679, 0.8321, 0.6686]], "relaxed_in": "r²SCAN", "starting_structure": "a calculated one from the Alexandria database"}, "ground_state": {"method": "r²SCAN", "program": "dft", "energy_above_hull_meV_per_atom": 61, "band_gap_eV": 0.0, "band_gap_with_spin_orbit_eV": 0.0, "magnetic_order": "ferromagnetic", "kind_of_order_is_decided_in_this_method": false}, "notes_on_the_results": {"notes": ["It is a half-metal in HSE06: the majority spin has a gap of 5.13 eV, with the Fermi level about 0.3 eV above the gap's lower edge.", "In r²SCAN it isn't a half-metal.", "The remaining notes are on the crystal's structure and ground state.", "The magnetic order is undecided, since the lowest states are too close to rank with confidence.", "The ground state's Fermi level lies about 0.3 eV below a gap of about 3.8 eV, with 1 hole between them for every 15 atoms. The crystal's carriers and moments are those of holes in its anions' p bands. A functional without exact exchange spreads such holes too far, and so can a hybrid on the same symmetric structure. A real crystal would probably trap them, on single anions or in bonds between two, and not be a magnetic metal."]}, "run_times": {"this_property": ["HSE06 single point with band energies (15 atoms, 100 k-points, bands at 6 k-points, spin-polarised): 76 s on 16 vCPUs (AMD EPYC)."]}}